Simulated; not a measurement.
{"formula": "Y2HfO5", "space_group": "C2/c", "property": "orbital make-up of the electronic states", "method": {"name": "r²SCAN, with Löwdin's projections of the states", "program": "our DFT code", "known_error": "In our tests on 61 crystals, our DFT code and VASP agreed within 0.05 eV on a centre and 1 point on a share nine times in ten, but another choice of orbitals often changes a share by 10 to 60% of itself, and typically moves a centre by 0.1 eV, or by 0.3 for an early metal's d and 0.7 for a metal's p."}, "notes": ["Our DFT code projects the states on free atoms' orbitals, made orthogonal by Löwdin's method, and our own script averages over energy, so counts and shares are approximate.", "A shell's centre is the mean energy of the middle 80% of its filled states, over all its element's atoms, and its marks are the means around their 10% and 90% points. Its count includes its share of the bonds, so a formally empty shell has one too.", "What a shell has below the lowest energy that is counted, as in the 2s bands of N, O and F, is left out, so its count can be short.", "Energies are from the valence-band top, and states are counted down to −12 eV. A shell may have gaps between its marks, so its centre is a mean and needn't be a level. Weight in a distant band can pull a mark far out, and the centre too.", "The shares of the highest filled and the lowest empty state are means over any states that are degenerate with them. Those within 0.3 eV can differ, since a flatter band nearby can outweigh that state.", "The rest of the states lies in shells that aren't named, such as most elements' outer s, or in no orbital, as between the atoms. Most metals' empty p shells aren't projected on, so their neighbours' counts and shares take in part of that weight.", "The d shell of Y is wide enough to take in part of the neighbours' states, so its weight in the filled states can be too high.", "These states are calculated without spin–orbit coupling, which would split Hf 5d.", "The remaining notes are on the crystal's structure and ground state.", "The gap in r²SCAN is typically 20 to 30% too narrow, by our tests."], "caution": "The crystal's structure or ground state is in some doubt; see the notes after the results.", "structure": {"cell": {"a": 11.781, "b": 5.483, "c": 7.63, "beta": 113.63}, "sites": [["Y", "8f", 0.1397, 0.4939, 0.2527], ["Hf", "4a", 0, 0, 0], ["O", "4e", 0, 0.1773, 0.25], ["O", "8f", 0.0747, 0.3261, 0.9573], ["O", "8f", 0.174, 0.1541, 0.6461]], "relaxed_in": "r²SCAN", "starting_structure": "a calculated one from the Materials Project"}, "values": {"filled_shells": {"Y 4d": {"electrons_per_atom": 1.2, "centre_eV": -2.11, "lower_mark_eV": -3.3, "upper_mark_eV": -0.8}, "Hf 5d": {"electrons_per_atom": 1.7, "centre_eV": -2.65, "lower_mark_eV": -3.4, "upper_mark_eV": -1.3}, "O 2p": {"electrons_per_atom": 4.9, "centre_eV": -1.6, "lower_mark_eV": -3.1, "upper_mark_eV": -0.4}}, "shares_within_0.3_eV_of_the_valence_band_top_percent": {"O 2p": 95, "Y 4d": 2, "Hf 5d": 1, "the rest": 2}, "shares_within_0.3_eV_of_the_conduction_band_bottom_percent": {"Y 4d": 42, "Hf 5d": 41, "O 2p": 10, "the rest": 6}, "shares_of_the_highest_filled_state_percent": {"O 2p": 97, "Y 4d": 1, "the rest": 2}, "shares_of_the_lowest_empty_state_percent": {"Hf 5d": 44, "Y 4d": 42, "O 2p": 11, "the rest": 3}}, "ground_state": {"method": "r²SCAN", "program": "our DFT code", "energy_above_hull_meV_per_atom": 65, "magnetic_order": "none"}, "notes_on_the_results": {"notes": ["The remaining notes are on the crystal's structure and ground state.", "Another structure of this formula, one from the Materials Project in space group Pnma, lies 33 meV per atom below the crystal."]}, "run_times": {"this_property": ["Our DFT code, r²SCAN single point with density of states (16 atoms, 100 k-points, 1,152-point k-mesh for the density of states): 33 s on 16 vCPUs (AMD EPYC)."]}}